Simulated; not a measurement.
{"formula": "LaAu8Zn4", "space_group": "I4/mmm", "property": "electric field gradients and quadrupole couplings", "method": {"name": "r²SCAN", "program": "dft", "known_error": "These runs use's own PAW data, which differ from the ground state's."}, "notes": ["The gradients are for atoms at rest. Vzz is the tensor's principal value of largest size. A coupling is the size of eQVzz/h, for the isotope's tabulated quadrupole moment Q (Stone, IAEA, INDC(NDS)-0833, 2021). A site's number counts its element's sites in the structure's order.", "Spin–orbit coupling is left out, which can move the gradients at and beside Au. In our tests it moved some heavy elements' by next to nothing, and Bi's in Bi₂Se₃ by over half."], "caution": "Some of these results are doubtful; see the notes after them.", "structure": {"cell": {"a": 9.281, "c": 5.367}, "sites": [["La", "2a", 0, 0, 0], ["Au", "8i", 0.3367, 0, 0], ["Au", "8j", 0.2804, 0.5, 0], ["Zn", "8f", 0.25, 0.25, 0.25]], "relaxed_in": "r²SCAN", "starting_structure": "a calculated one from the Alexandria database"}, "values": {"sites": {"La": {"Vzz_1e21_V_per_m2": 2.61, "asymmetry": 0.0, "isotope": "139La", "quadrupole_coupling_size_MHz": 13.0, "highest_NQR_line_MHz": 2.79}, "Au1": {"Vzz_1e21_V_per_m2": 10.8, "asymmetry": 0.15, "Vzz_axis": "at right angles to c (along its bonds to Au and La)", "isotope": "197Au", "quadrupole_coupling_size_MHz": 143, "highest_NQR_line_MHz": 71.7}, "Au2": {"Vzz_1e21_V_per_m2": -7.58, "asymmetry": 0.37, "Vzz_axis": "at right angles to c", "isotope": "197Au", "quadrupole_coupling_size_MHz": 100, "highest_NQR_line_MHz": 51.2}, "Zn": {"Vzz_1e21_V_per_m2": 2.23, "asymmetry": 0.9, "isotope": "67Zn", "quadrupole_coupling_size_MHz": 6.58, "highest_NQR_line_MHz": 1.77}}}, "ground_state": {"method": "r²SCAN", "program": "dft", "energy_above_hull_meV_per_atom": 3, "magnetic_order": "none"}, "notes_on_the_results": {"notes": ["At Au2, a coarser mesh of k-points changes the gradient by 6%.", "By Löwdin's projections in the DFT code, Au1's d orbitals hold 9.76 electrons, and dxy + dx²−y² − (dxz + dyz)/2 − dz² is +0.02, with z along the axis of Vzz; Au2's d orbitals hold 9.74 electrons, and dxy + dx²−y² − (dxz + dyz)/2 − dz² is +0.01, with z along the axis of Vzz. These counts move charge from anions to cations, so they compare only between sites with like neighbours, and to about 0.03 electron. A positive imbalance makes Vzz more positive, but uneven p orbitals, which aren't counted, often outweigh it.", "The gradient at Au1 and Au2 is less sure than the known error says. Those of linear gold(I) were 11 to 38% too small, and those of square-planar gold(III) up to 1.9 mm/s off, most of all where the measured one is near zero.", "At La and Zn, a coarser mesh of k-points may change the gradient by up to a quarter, or by 0.04 × 10²¹ V/m² where it is small.", "Where the asymmetry is near 1, Vzz's sign and axis say little."]}, "run_times": {"this_property": ["r²SCAN single point with electric field gradients (13 atoms, 864 k-points): 92 s on 4 vCPUs (Intel Xeon).", "r²SCAN single point with electric field gradients on a coarser k-mesh as a check (13 atoms, 384 k-points): 43 s on 4 vCPUs (Intel Xeon).", "r²SCAN single point (13 atoms, 384 k-points): 43 s on 4 vCPUs (AMD EPYC).", "Together these used 12 vCPU-minutes."]}}